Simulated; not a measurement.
{"material": "amorphous Si₃₈Ge₂₂Te₄₀", "family": "selector and phase-change alloys", "design": {"base": "Te", "second": "Si", "second_percent": 38, "third": "Ge", "third_percent": 22, "fourth": null, "fourth_percent": 0}, "nominal_atomic_percent": {"Ge": 22.0, "Si": 38.0, "Te": 40.0}, "method": "One cell of this glass, which learned potentials quenched from the melt and DFT then relaxed. One cell's values scatter about the glass's. The melts were cooled under a load, which was chosen to bring six trial glasses near their measured densities. So fast a quench leaves more disorder than a real glass has, and the composition may really crystallise or unmix. VASP then calculated the cells in r²SCAN+rVV10 at one k-point, without spin. A cell counts as relaxed if no force is over 0.15 eV/Å. A learned potential proposes how the ions follow a strain or a field, and directions in which it slides are pinned. That can leave one cell's modulus a fifth too high. The moduli are Voigt's averages, an upper bound. Neighbours are counted within 0.4 Å of the sum of their covalent radii but not across four-membered rings, and their means are over the atoms. The mean bond length averages each kind of bond's median. The formation energy is from the elements' crystals and molecules, whose runs had their own cutoff and k-meshes, with no correction. The electrons' responses are plain r²SCAN's. The spectrum is of independent electrons on a finer mesh, with the empty bands raised by HSE06's shift. Tauc's line is fitted where α is 100,000 to 400,000 per cm. The index is at 1550 nm, from that spectrum alone. The index leaves out the defects' absorption, below the Tauc gap or under 0.25 eV in r²SCAN. A nearly gapless cell's index can be a fifth from the others'.", "check_against_measurements": {"summary": "Against measurements on chalcogenide films and glasses, this method's mean error, and its root-mean-square error in a change, were: density 3% low and 4% (32 cases, and 1 with no value); Young's modulus 14% low and 20% (32 cases); index 7% high and 11% (18 cases); dielectric constant κ 4% high and 24% (8 cases, and 2 with no value); Tauc gap 22% low and 29% (27 cases). Over amorphous materials of all sorts, they were 1% high and 2% for 50 bond lengths, and 1% high and 13% for 53 coordination numbers. Between like materials the Tauc gap did no better than predicting no change. There were too few cases to judge dielectric constant κ. No formation energy or thermal conductivity was compared.", "properties": {"density": {"bar": "met", "least_change_taken_as_resolved": "10%"}, "Young's modulus": {"bar": "missed, with an error in a change of 20%, against a bar of 13% and 44% for predicting no change", "least_change_taken_as_resolved": "22%"}, "refractive index": {"bar": "missed, with an error in a change of 11%, against a bar of 3.5% and 22% for predicting no change", "least_change_taken_as_resolved": "13%"}, "mean bond length": {"bar": "missed, with an error in a change of 2.7% among films, against a bar of 2% and 22% for predicting no change", "least_change_taken_as_resolved": "4%"}, "mean coordination number": {"bar": "missed, with an error in a change of 13% (15% among films), against a bar of 10% and 69% for predicting no change", "least_change_taken_as_resolved": "17%"}}, "failed": {"Tauc gap, between like materials": "an error in a change of 29%, against a bar of 9% and 24% for predicting no change"}}, "atoms_in_the_cell": {"Ge": 22, "Si": 38, "Te": 40}, "density_g_per_cm3": 4.442, "youngs_modulus_gpa": 39.713, "mean_coordination": 3.2, "mean_bond_length_angstrom": 2.501, "formation_energy_ev_per_atom": 0.092, "static_dielectric_constant": 17.252, "refractive_index": 3.837, "tauc_gap_ev": 0.749, "bulk_modulus_gpa": 26.31, "shear_modulus_gpa": 15.905, "electronic_dielectric_constant": 11.995, "hse06_gap_between_levels_at_gamma_ev": 0.854, "failures": [], "structure_from_the_learned_potential": {"cubic_cell_side_angstrom": 14.282, "positions_angstrom": {"Ge": [[3.163, 10.98, 11.722], [12.408, 0.925, 13.048], [8.166, 6.692, 12.787], [10.831, 10.187, 7.056], [11.222, 6.021, 7.853], [8.392, 10.256, 7.061], [12.072, 8.157, 3.231], [1.132, 6.073, 3.843], [11.427, 9.977, 4.708], [3.208, 9.202, 6.226], [8.105, 11.713, 5.138], [13.28, 6.831, 4.847], [5.151, 6.765, 4.013], [10.111, 7.108, 2.005], [11.225, 13.554, 3.676], [2.415, 7.238, 13.482], [8.989, 3.145, 10.164], [8.762, 4.465, 13.795], [0.808, 10.061, 6.202], [6.81, 6.272, 10.122], [9.447, 0.691, 10.454], [1.044, 1.918, 0.274]], "Si": [[10.365, 0.042, 13.996], [8.689, 10.697, 1.753], [5.042, 1.733, 4.118], [8.005, 0.082, 2.842], [8.052, 8.456, 2.18], [11.885, 8.345, 8.115], [9.59, 4.674, 1.733], [9.978, 11.44, 3.593], [7.556, 4.229, 2.789], [13.634, 10.89, 4.422], [8.437, 0.434, 12.683], [6.245, 10.929, 3.915], [5.488, 5.175, 5.785], [3.621, 2.331, 7.441], [6.74, 2.051, 2.537], [4.217, 4.079, 0.91], [5.635, 2.239, 0.534], [6.716, 8.587, 4.06], [4.83, 13.23, 6.898], [4.343, 0.334, 0.483], [6.115, 0.579, 5.867], [6.108, 12.521, 8.799], [10.172, 0.571, 1.992], [6.931, 12.269, 2.039], [9.545, 10.436, 13.907], [3.973, 3.425, 5.366], [5.733, 5.545, 2.032], [7.359, 2.548, 13.265], [6.892, 12.878, 12.606], [8.185, 14.061, 5.195], [5.496, 12.595, 0.21], [0.105, 9.742, 10.24], [2.065, 3.494, 1.868], [10.43, 14.27, 5.838], [1.343, 7.751, 10.252], [0.531, 4.224, 7.883], [13.812, 8.118, 6.802], [1.981, 3.856, 4.242]], "Te": [[3.24, 0.424, 2.818], [6.078, 1.983, 7.969], [4.04, 11.575, 5.04], [13.859, 14.057, 0.671], [0.567, 10.757, 12.439], [11.347, 5.205, 5.385], [1.46, 6.708, 7.76], [5.17, 13.602, 10.874], [11.442, 12.005, 13.549], [12.757, 4.44, 9.296], [8.331, 7.937, 5.888], [0.153, 2.865, 5.726], [8.749, 5.186, 8.448], [0.297, 6.397, 12.009], [7.807, 10.53, 12.076], [0.834, 11.394, 8.491], [2.737, 0.784, 12.905], [12.037, 0.402, 10.471], [13.821, 13.368, 4.018], [11.208, 2.876, 2.498], [10.496, 7.963, 13.772], [14.003, 9.65, 2.208], [3.674, 8.23, 11.003], [6.269, 9.998, 8.611], [13.664, 3.195, 13.022], [10.6, 4.134, 11.995], [2.895, 8.073, 3.684], [6.353, 7.534, 0.445], [7.828, 4.311, 5.286], [11.74, 12.619, 7.367], [3.858, 10.723, 0.076], [8.546, 13.207, 8.685], [5.017, 6.138, 8.032], [11.959, 9.109, 10.483], [2.292, 3.28, 9.405], [3.739, 4.939, 12.92], [0.589, 5.583, 1.354], [2.587, 0.032, 7.202], [11.11, 1.951, 7.069], [6.482, 3.546, 11.055]]}}, "structure_relaxed_by_dft": {"cubic_cell_side_angstrom": 14.267, "positions_angstrom": {"Ge": [[3.257, 10.967, 11.887], [12.347, 0.902, 13.058], [8.255, 6.479, 12.806], [10.748, 10.034, 7.019], [11.121, 6.069, 8.107], [8.283, 10.231, 7.102], [12.049, 8.115, 3.224], [1.107, 6.033, 3.879], [11.413, 9.946, 4.69], [3.26, 9.173, 6.193], [8.086, 11.672, 5.143], [13.266, 6.851, 4.894], [5.079, 6.822, 3.934], [10.068, 7.082, 1.99], [11.211, 13.496, 3.724], [2.522, 7.289, 13.468], [9.027, 3.043, 9.594], [8.889, 4.26, 13.744], [0.879, 10.079, 6.201], [6.781, 6.14, 10.65], [9.425, 0.676, 10.462], [1.017, 1.943, 0.255]], "Si": [[10.347, 14.25, 14.056], [8.678, 10.695, 1.712], [5.044, 1.752, 4.099], [8.038, 0.116, 2.869], [7.995, 8.451, 2.091], [11.966, 8.324, 8.127], [9.594, 4.628, 1.743], [9.958, 11.401, 3.572], [7.55, 4.249, 2.845], [13.64, 10.859, 4.423], [8.463, 0.325, 12.702], [6.203, 11.011, 3.852], [5.451, 5.266, 5.753], [3.613, 2.34, 7.375], [6.76, 2.068, 2.53], [4.235, 4.061, 0.893], [5.664, 2.239, 0.515], [6.593, 8.677, 3.898], [4.754, 13.216, 6.849], [4.356, 0.356, 0.45], [6.084, 0.538, 5.827], [6.024, 12.449, 8.75], [10.216, 0.596, 2.048], [6.966, 12.341, 2.023], [9.532, 10.397, 13.858], [3.982, 3.473, 5.334], [5.712, 5.545, 2.015], [7.379, 2.445, 13.199], [6.896, 12.803, 12.599], [8.176, 14.038, 5.226], [5.521, 12.606, 0.212], [0.191, 9.792, 10.213], [2.083, 3.494, 1.851], [10.418, 14.208, 5.901], [1.392, 7.768, 10.246], [0.509, 4.217, 7.846], [13.872, 8.167, 6.811], [1.989, 3.83, 4.216]], "Te": [[3.263, 0.423, 2.793], [6.038, 1.873, 7.964], [3.957, 11.574, 4.956], [13.882, 14.058, 0.686], [0.624, 10.805, 12.443], [11.25, 5.375, 5.568], [1.516, 6.668, 7.694], [5.155, 13.517, 10.874], [11.445, 11.964, 13.518], [12.823, 4.435, 9.392], [8.267, 8.057, 5.634], [0.064, 2.891, 5.672], [8.495, 6.13, 8.545], [0.366, 6.408, 12.019], [7.787, 10.442, 12.029], [0.948, 11.46, 8.492], [2.729, 0.842, 12.859], [12.045, 0.268, 10.544], [13.783, 13.335, 4.199], [11.19, 2.88, 2.697], [10.507, 7.917, 13.712], [13.918, 9.686, 2.131], [3.728, 8.241, 11.022], [6.039, 9.936, 8.526], [13.494, 3.226, 13.111], [10.536, 3.949, 11.75], [2.796, 8.079, 3.645], [6.356, 7.451, 0.317], [7.795, 4.314, 5.369], [11.6, 12.46, 7.491], [3.894, 10.72, 0.277], [8.521, 12.995, 8.715], [5.165, 6.188, 8.051], [12.016, 9.239, 10.445], [2.305, 3.266, 9.346], [3.846, 4.981, 12.885], [0.608, 5.6, 1.348], [2.5, 0.109, 6.939], [11.133, 1.965, 7.04], [6.593, 3.342, 10.948]]}}, "run_times": ["melt and quench on a learned NEP in LAMMPS, and an anneal on PET-MAD-S 1.6, 6 runs (100 atoms): 1,336 to 1,446 s each on 4 vCPUs (AMD EPYC).", "r²SCAN+rVV10 relaxation in VASP, 6 runs (100 atoms): 298 to 887 s each on 16 vCPUs (AMD EPYC, Intel Xeon).", "r²SCAN response to a field in VASP, 3 runs (100 atoms): 2,886 to 3,622 s each on 16 vCPUs (AMD EPYC).", "r²SCAN+rVV10 force constants in VASP, 3 runs (100 atoms): 566 to 714 s each on 16 vCPUs (AMD EPYC).", "r²SCAN+rVV10 elastic constants in VASP, 6 runs (100 atoms): 885 to 3,074 s each on 16 vCPUs (AMD EPYC).", "HSE06 levels in VASP, 4 runs (100 atoms): 113 to 251 s each on 16 vCPUs (AMD EPYC, Intel Xeon).", "r²SCAN optical spectrum in VASP, 4 runs (100 atoms): 506 to 702 s each on 16 vCPUs (AMD EPYC).", "r²SCAN response to a field in VASP, with no result: 52 s on 16 vCPUs (Intel Xeon)."]}